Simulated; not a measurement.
{"material": "amorphous Al₂O₃", "defect": "Ca in place of Al", "method": "These results are calculated by density functional theory, in the hybrid HSE06 unless a key names another functional. The film is modelled by 6 periodic cells, with no surface, which were chosen from 8 for a low energy and a wide gap. First the learned potential PET-MAD-S 1.6 quenched them from the melt at about 60 K/ps, with springs to keep hot anions from pairing. r²SCAN then aged each by keeping whichever of over 100 local disturbances lowered it, and r²SCAN+rVV10 relaxed it to zero stress. Plain r²SCAN then relaxed its atoms once more. Each site is a random Al atom of a cell. The film only relaxes about the defect, and isn't melted or annealed with it, so an impurity that was there during growth may be bonded otherwise. Our plane-wave PAW DFT code relaxed each charge at fixed volume and spin, first in r²SCAN (500 eV) from distorted starts and from the neighbouring charges' structures, and then in HSE06 (450 eV) from the best of those, at the k-point (¼, ¼, ¼), with Γ too for the band edges. Spin–orbit coupling and zero-point motion are left out. Charged cells have Kumagai and Oba's correction, and vertical levels that of Gake et al., both in our own code, with the film's dielectric constants from perturbation theory in r²SCAN, at Γ in one to three of its cells.", "known_error": "In our tests, mostly on vacancies, H and main-group guests in oxides and nitrides, a site's thermodynamic level in HSE06 moved by 0.05 eV in VASP at the same structures (root mean square), by 0.2 in a cell four times as large, and by 0.2 with 60% more starts, which moved a mean of six sites by 0.1. Most hardly moved, and a few by 1 eV or more. Those starts moved HSE06's vertical levels by 0.4 eV, and formation energies in both HSE06 and r²SCAN by 0.2, apart from two sites in Si₃N₄. Where we compared them, HSE06's gaps of such cells lay from about 1.5 eV under measured ones (SiO₂ and AlN) to about 1 over (Nb₂O₅), so whether a level near an edge is in a real film's gap isn't settled.", "check_against_measurements": "In HSE06, eleven vertical levels in amorphous oxides were 0.9 eV from measured absorption, photoemission and detrapping energies (root mean square), which misses our bar of 0.6, though an absorption also has the attraction that these leave out. The error in a change was 1.2 eV, against 2.1 for predicting none. HSE06's thermodynamic levels in two silicate glasses failed against redox potentials in melts: under 80% of pairs were in order, and changes were worse than predicting none. A melt compensates each charge and these cells don't, and the errors follow the defect's charge, by about 1 eV for each unit.", "definitions": "A level is the Fermi level at which two relaxed charges are equal in energy, whatever barrier lies between them. A vertical level keeps the atoms of its first charge, and has no attraction between electron and hole. Each method's edges are its own highest filled and lowest empty levels of the same cell with nothing added. They can be tail states, and they and the film's own traps can lie on the miscoordinated atoms that a fast quench leaves. U is the level at which a charge gains an electron less that at which it loses one. It is given only at sites where every carrier is on or beside the defect, and the spin on the Ca changes in both steps with no bond between anions made or broken, so its mean needn't be the difference of the mean levels. A carrier counts as spread if under about half of it lies in a sphere of 15 atoms' volume. So small a cell can't hold a shallow, hydrogen-like state. A state with no unpaired electron is spin-restricted. Each method has its own state of each charge, which is the lowest that it found, except that one with a spread carrier has to be 0.7 eV lower to count, and one with a carrier trapped elsewhere 0.5 eV. Charges that weren't tried can be lower, as the film itself can trap further carriers. A bond is any contact within 0.45 Å of the covalent radii's sum that no third atom bridges at over 80°. Formation energies have the Fermi level at the method's own valence edge, and exchange atoms with fcc Ca and fcc Al. They leave out what the glass itself gained, where undoing the defect shows a gain. If the Ca held all the change, its formal valence would be the charge plus 3. An atom's spin or share is that in its Voronoi cell.", "charges_tried": ["0", "−1"], "site": "2 of 6", "place_angstrom": [2.58, 0.48, 10.49], "bonds_of_the_Al_that_was_there_in_r2scan": "O at 1.79, O at 1.82, O at 1.83, O at 1.86, O at 2.16 Å", "the_host_cells_atoms_by_number_of_bonds_in_r2scan": {"Al": {"4": 15, "5": 23, "6": 6}, "O": {"3": 53, "4": 13}}, "structure_before_relaxing_made_from_the_r2scan_host": {"lattice_angstrom": [[10.613, 0.201, -0.081], [0.205, 10.437, 0.081], [-0.082, 0.079, 10.507]], "positions_angstrom": {"Al1": [0.09, 1.56, 0.84], "Al2": [10.36, 4.73, 2.03], "Al3": [6.08, 9.12, 5.41], "Al4": [9.08, 7.19, 0.72], "Al5": [10.92, 10.19, 6.19], "Al6": [1.1, 4.56, 4.69], "Al7": [6.62, 8.23, 0.24], "Al8": [9.06, 8.56, 5.36], "Al9": [1.17, 6.33, 0.69], "Al10": [4.14, 3.89, 6.07], "Al11": [7.08, 5.2, 1.77], "Al12": [8.58, 2.74, 2.85], "Al13": [9.51, 4.34, 10.03], "Al14": [2.22, 7.5, 3.26], "Al15": [2.23, 0.08, 2.8], "Al16": [2.49, 2.92, 2.47], "Al17": [5.13, 1.25, 6.06], "Al18": [7.21, 7.86, 8.08], "Al19": [0.53, 5.56, 7.91], "Al20": [8.42, 10.6, 7.16], "Al21": [1.73, 3.21, 9.79], "Al22": [7.7, 0.56, 4.2], "Al23": [4.94, 3.39, 0.65], "Al24": [4.23, 6.46, 1.15], "Al25": [4.42, 6.78, 4.52], "Al26": [8.57, 10.39, 1.24], "Al27": [3.4, 0.84, 7.99], "Al28": [3.11, 9.39, 5.75], "Al29": [7.22, 7.48, 3.51], "Al30": [3.38, 5.25, 9.05], "Al31": [4.31, 8.61, 8.99], "Al32": [5.32, 0.55, 1.58], "Al33": [9.28, 2.84, 5.79], "Al34": [1.35, 7.0, 5.89], "Al35": [0.6, 8.96, 0.97], "Al36": [8.89, 1.88, 8.99], "Al37": [0.77, 8.59, 8.83], "Al38": [8.07, 4.79, 7.88], "Al39": [5.87, 0.5, 9.29], "Al40": [1.98, 2.05, 5.36], "Al41": [5.67, 2.74, 3.42], "Al42": [5.21, 6.2, 7.2], "Al43": [8.29, 5.3, 4.63], "O44": [8.32, 8.74, 7.01], "O45": [2.55, 9.13, 3.89], "O46": [5.61, 7.96, 4.1], "O47": [4.9, 7.86, 0.37], "O48": [7.68, 9.16, 4.2], "O49": [2.32, 1.61, 3.64], "O50": [1.3, 4.11, 2.92], "O51": [4.42, 4.56, 7.69], "O52": [2.65, 3.84, 5.13], "O53": [8.09, 3.51, 9.12], "O54": [4.93, 5.49, 5.53], "O55": [3.56, 0.18, 1.6], "O56": [6.92, 5.65, 3.52], "O57": [7.93, 7.68, 9.81], "O58": [6.89, 6.04, 7.9], "O59": [4.64, 10.19, 5.4], "O60": [0.76, 0.08, 1.77], "O61": [8.58, 7.0, 4.72], "O62": [9.1, 1.82, 7.19], "O63": [3.36, 1.94, 6.51], "O64": [9.35, 4.43, 3.54], "O65": [6.83, 9.94, 0.89], "O66": [7.57, 0.63, 8.7], "O67": [8.4, 4.39, 6.17], "O68": [5.33, 2.82, 5.15], "O69": [6.1, 9.01, 8.99], "O70": [10.71, 7.76, 10.08], "O71": [4.14, 6.87, 8.51], "O72": [3.13, 7.54, 5.64], "O73": [3.75, 6.57, 2.88], "O74": [10.49, 2.8, 9.6], "O75": [10.85, 8.54, 5.49], "O76": [1.85, 2.16, 0.93], "O77": [9.48, 8.92, 1.32], "O78": [8.15, 2.31, 4.53], "O79": [1.4, 6.33, 4.22], "O80": [1.78, 4.55, 8.55], "O81": [2.77, 6.14, 10.64], "O82": [0.5, 5.4, 6.19], "O83": [0.35, 2.83, 5.37], "O84": [1.73, 7.82, 1.67], "O85": [5.88, 7.9, 6.69], "O86": [1.59, 0.27, 5.76], "O87": [7.36, 7.29, 1.71], "O88": [10.36, 6.49, 1.81], "O89": [0.6, 4.6, 0.35], "O90": [8.48, 0.91, 2.59], "O91": [5.16, 1.19, 7.84], "O92": [9.6, 5.42, 8.55], "O93": [9.32, 0.88, 0.03], "O94": [9.36, 10.47, 5.44], "O95": [4.26, 3.12, 2.33], "O96": [1.21, 7.22, 7.77], "O97": [6.96, 3.41, 2.33], "O98": [9.81, 3.02, 1.61], "O99": [6.74, 0.37, 5.86], "O100": [2.28, 1.61, 9.1], "O101": [5.49, 5.13, 0.93], "O102": [5.94, 1.0, 3.18], "O103": [5.6, 1.76, 0.26], "O104": [8.56, 5.19, 0.74], "O105": [3.3, 9.5, 7.62], "O106": [3.5, 3.78, 10.14], "O107": [4.25, 10.33, 9.73], "O108": [1.6, 9.6, 10.1], "O109": [10.49, 9.99, 7.86], "Ca110": [2.58, 0.48, 10.49]}}, "gap_in_hse06_ev": 5.55, "gap_in_r2scan_ev": 4.45, "levels": [{"charges": "0/−1", "above_valence_edge_in_hse06_ev": 1.58, "below_conduction_edge_in_hse06_ev": 3.97, "above_valence_edge_in_r2scan_ev": 0.76, "notes_on_hse06": ["Here a carrier lies mainly on the film's atoms beyond the defect's first neighbours at charge 0, in a trap that the film has anyway or that the defect made."]}], "states_in_hse06": [{"charge": "0", "unpaired_electrons": 1, "carriers": "some trapped elsewhere in the film", "lowest_of_the_charges_tried_at_fermi_levels": "below 1.58 eV", "formation_energy_in_r2scan_ev": 2.7, "bonds_of_the_added_Ca": "O at 2.13, O at 2.21, O at 2.22, O at 2.23, O at 2.33, O at 2.86 Å", "atoms_with_most_spin": [{"atom": "O100", "spin": 0.89, "from_the_added_atom_angstrom": 3.9, "bonds": "Al at 1.78, Al at 1.91 Å"}], "other_minima": [{"uncorrected_energy_over_this_in_hse06_ev": 0.84, "unpaired_electrons": 1, "carriers": "on or beside the defect"}], "unpaired_electrons_tried_in_either_method": [1], "starts": {"HSE06": 4, "r²SCAN": 13}, "largest_force_ev_per_angstrom": 0.013, "relaxed_positions_of_atoms_that_moved_over_0.15_angstrom": {"Al18": [7.3, 7.82, 8.2], "Al21": [1.73, 3.35, 9.9], "Al24": [4.32, 6.28, 1.29], "Al28": [3.04, 9.47, 5.58], "Al31": [4.57, 8.68, 8.21], "Al37": [0.47, 8.5, 8.81], "O47": [5.09, 7.73, 0.81], "O55": [3.78, 0.03, 1.82], "O70": [10.59, 7.52, 10.01], "O85": [5.63, 8.06, 6.81], "O87": [7.51, 7.22, 1.77], "O100": [2.21, 1.88, 8.8], "O105": [3.28, 9.6, 7.39], "O107": [4.31, 10.26, 9.48], "O108": [1.28, 9.51, 9.95], "O109": [10.26, 9.92, 7.77], "Ca110": [3.04, -1.37, 10.81]}}, {"charge": "−1", "unpaired_electrons": 0, "lowest_of_the_charges_tried_at_fermi_levels": "above 1.58 eV", "formation_energy_in_r2scan_ev": 3.47, "correction_included_in_hse06_ev": 0.09, "bonds_of_the_added_Ca": "O at 2.12, O at 2.20, O at 2.21, O at 2.23, O at 2.36 Å", "unpaired_electrons_tried_in_either_method": [0], "starts": {"HSE06": 2, "r²SCAN": 9}, "largest_force_ev_per_angstrom": 0.032, "relaxed_positions_of_atoms_that_moved_over_0.15_angstrom": {"Al18": [7.3, 7.8, 8.19], "Al24": [4.31, 6.29, 1.28], "Al28": [3.05, 9.49, 5.58], "Al31": [4.57, 8.71, 8.22], "Al37": [0.46, 8.47, 8.82], "O44": [8.19, 8.67, 6.95], "O47": [5.07, 7.74, 0.79], "O55": [3.79, 0.04, 1.82], "O59": [4.64, 10.22, 5.24], "O69": [6.2, 8.91, 9.06], "O70": [10.57, 7.49, 10.01], "O76": [1.87, 2.33, 0.94], "O85": [5.62, 8.06, 6.8], "O87": [7.49, 7.22, 1.77], "O100": [2.15, 1.79, 8.77], "O105": [3.29, 9.62, 7.37], "O107": [4.34, 10.22, 9.45], "O108": [1.26, 9.47, 9.96], "O109": [10.25, 9.9, 7.78], "Ca110": [3.03, -1.32, 10.79]}}]}